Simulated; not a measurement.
{"formula": "Y2MgNiO6", "space_group": "R-3", "property": "electric field gradients and quadrupole couplings", "method": {"name": "r²SCAN+U (U = 2.4 eV on Ni)", "program": "our DFT code", "known_error": "In our tests on 74 crystals, none a known magnet or with a U, 83 quadrupole couplings lay typically 10% from the measured ones, but small ones can be far off, and in four salts with nearly degenerate d orbitals Fe's Mössbauer splittings were mostly 1.6 to 3 times too large."}, "notes": ["The gradients are for atoms at rest. Vzz is the tensor's principal value of largest size. A coupling is the size of eQVzz/h, for the isotope's tabulated quadrupole moment Q (Stone, IAEA, INDC(NDS)-0833, 2021).", "The gradient at Ni is less sure than the known error says. In our repeats of gradients over 0.3 × 10²¹ V/m² that passed our other checks, our DFT code's and VASP's sizes differed by over a quarter at 17 of 48 sites of Ni and 12 of 44 of Ir, against 4% of all others.", "The remaining notes are on the crystal's structure and ground state.", "In a compound of low-spin Fe, Co or Ni without moments, the gap in r²SCAN+U can be too wide as well as too narrow."], "values": {"sites": {"Y": {"Vzz_1e21_V_per_m2": 9.84, "asymmetry": 0.0}, "Mg": {"Vzz_1e21_V_per_m2": 0.72, "asymmetry": 0.0, "Vzz_axis": "along c", "isotope": "25Mg", "quadrupole_coupling_size_MHz": 3.45, "highest_NQR_line_MHz": 1.04}, "Ni": {"Vzz_1e21_V_per_m2": -0.71, "asymmetry": 0.0, "isotope": "61Ni", "quadrupole_coupling_size_MHz": 2.78, "highest_NQR_line_MHz": 1.39}, "O": {"Vzz_1e21_V_per_m2": 9.6, "asymmetry": 0.27, "isotope": "17O", "quadrupole_coupling_size_MHz": 5.94, "highest_NQR_line_MHz": 1.76}}}, "structure": {"cell": {"a": 5.397, "c": 12.59}, "sites": [["Y", "6c", 0, 0, 0.2573], ["Mg", "3a", 0, 0, 0], ["Ni", "3b", 0, 0, 0.5], ["O", "18f", 0.0209, 0.4244, 0.2501]], "relaxed_in": "r²SCAN+U (U = 2.4 eV on Ni)", "starting_structure": "a calculated one from the Alexandria database"}, "ground_state": {"method": "r²SCAN+U", "program": "our DFT code", "energy_above_hull_meV_per_atom": 53, "magnetic_order": "none"}, "run_times": {"this_property": ["Our DFT code, r²SCAN+U single point with electric field gradients (10 atoms, 7×7×7 k-mesh): 16 s on 4 vCPUs (Intel Xeon)."]}}